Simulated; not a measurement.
{"formula": "SrHg", "space_group": "Pm-3m", "property": "relaxed structure and formation energy", "method": {"name": "r²SCAN", "program": "our DFT code", "known_error": "On alloys and other crystals with few anions or none in our tests, it missed measured formation enthalpies by 0.05 eV per atom and volumes by 1.5% on average. Its competing phases and elements may have used one too. Put on one zero, their energies agreed within 0.13 meV per atom in nine of ten, but about one magnetic run in fifty ended in another state."}, "notes": ["A learned potential took the relaxation's first steps, and DFT finished it. No distortion of lower symmetry was looked for, except any that an order of spins or orbitals brings, so the crystal may be unstable against one.", "The values with spin–orbit coupling rest on a further run, with no atom moved. All the others leave it out. In our tests on six compounds, our DFT code and VASP differed by 0.01 eV per atom on average in the coupling's effect on the formation energy.", "The hull is built from a list of measured and predicted phases of these elements, in the same method. Most of those were relaxed by a learned potential and then loosely by DFT, which in a few left the potential's cell as it was.", "The states at the Fermi level are averaged over about 0.1 eV."], "caution": "Some of these results are doubtful; see the notes after them.", "values": {"formation_energy_eV_per_atom": -0.58, "energy_above_hull_meV_per_atom": 0, "cohesive_energy_eV_per_atom": 1.71, "band_gap_eV": 0.0, "states_at_fermi_level_per_eV_per_atom": 0.62, "unenhanced_sommerfeld_coefficient_mJ_per_K2_per_mol_of_atoms": 1.47, "density_g_per_cm3": 7.66, "volume_Å3_per_atom": 31.25, "magnetic_order": "none", "formation_energy_with_spin_orbit_eV_per_atom": -0.64, "band_gap_with_spin_orbit_eV": 0.0, "states_at_fermi_level_with_spin_orbit_per_eV_per_atom": 0.65, "dimensions_of_bonding": 3, "is_polar": false, "nearest_neighbours_Å": {"Sr–Hg": 3.44}, "neighbours": {"Sr": "8 Hg at 3.44 Å and 6 Sr at 3.97 Å", "Hg": "8 Sr at 3.44 Å [cube]"}, "shortest_distances_of_other_pairs_Å": {"Hg–Hg": 3.97}, "lowest_mixture_of_other_formulas": [{"formula": "Sr6Hg5", "space_group": "Immm", "share_of_atoms": 0.688, "formation_energy_eV_per_atom": -0.513, "structure_is_from": "Alexandria"}, {"formula": "Sr2Hg3", "space_group": "Cmcm", "share_of_atoms": 0.312, "formation_energy_eV_per_atom": -0.552, "structure_is_from": "Alexandria"}], "energy_above_that_mixture_meV_per_atom": -55}, "measured": ["Measured at an unlisted temperature: a = 3.955 Å (Bruzzone and Merlo, Journal of the Less-Common Metals 35, 153, 1974; COD 1523313). The relaxed volume is 1.1% larger.", "The measured melting point is 1122 K, by thermal analysis (quoted by Hirayama et al., Solubility Data Series, 1986).", "Measured: volume 30.93 Å³/atom (diffraction).", "Measured: volume 30.16 Å³/atom (diffraction)."], "structure": {"cell": {"a": 3.969}, "sites": [["Sr", "1a", 0, 0, 0], ["Hg", "1b", 0.5, 0.5, 0.5]], "relaxed_in": "r²SCAN", "before_relaxation": {"source": "a measured one from the Crystallography Open Database", "space_group": "Pm-3m", "cell": {"a": 3.955}, "sites": [["Sr", "1a", 0, 0, 0], ["Hg", "1b", 0.5, 0.5, 0.5]]}}, "notes_on_the_results": {"notes": ["The formation energy is relative to fcc Sr (ferromagnetic in r²SCAN, unlike the real metal; the moments lower it by about 8 meV per atom) and solid Hg.", "Learned potentials relaxed some other structures of this formula and put them higher, and DFT didn't calculate them, so one may still be lower. The nearest is in space group Pnma, and is estimated to lie about 25 meV per atom higher.", "The relaxed crystal is itself among the listed phases, one from the Materials Project, and the Materials Project or the COD lists a sample in its space group.", "No lower state came from starting with parallel or opposed spins. The first, coarse run had moments, which died in the relaxation."]}, "run_times": {"relaxation_and_ground_state": ["Our DFT code, r²SCAN single point, 8 runs: from 5 s (2 atoms, 128 k-points, spin-polarised) to 9 s (4 atoms, 432 k-points, spin-polarised, light settings) on 4 vCPUs (AMD EPYC), summing to 49 s.", "Our DFT code, r²SCAN relaxation, 3 runs (2 atoms): from 7 s (1,458 k-points, spin-polarised, 2 steps) to 13 s (3,456 k-points, 3 steps) on 4 vCPUs (AMD EPYC), summing to 28 s.", "Our DFT code, r²SCAN single point with band energies (2 atoms, 686 k-points, bands at 140 k-points): 7 s on 4 vCPUs (AMD EPYC).", "Our DFT code, r²SCAN single point with density of states (2 atoms, 2,000 k-points): 8 s on 4 vCPUs (AMD EPYC).", "Our DFT code, r²SCAN+SOC single point with density of states (2 atoms, 2,000 k-points): 13 s on 4 vCPUs (AMD EPYC).", "Together these used 7.0 vCPU-minutes."]}}